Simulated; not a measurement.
{"formula": "AlCrRhO6", "space_group": "P4_2nm", "property": "orbital make-up of the electronic states", "method": {"name": "r²SCAN, with Löwdin's projections of the states", "program": "our DFT code", "known_error": "In our tests on 61 crystals, our DFT code and VASP agreed within 0.05 eV on a centre and 1 point on a share nine times in ten, but another choice of orbitals often changes a share by 10 to 60% of itself, and typically moves a centre by 0.1 eV, or by 0.3 for an early metal's d and 0.7 for a metal's p."}, "notes": ["Our DFT code projects the states on free atoms' orbitals, made orthogonal by Löwdin's method, and our own script averages over energy, so counts and shares are approximate.", "A shell's centre is the mean energy of the middle 80% of its filled states, over all its element's atoms, and its marks are the means around their 10% and 90% points. Its count includes its share of the bonds, so a formally empty shell has one too.", "What a shell has below the lowest energy that is counted, as in the 2s bands of N, O and F, is left out, so its count can be short.", "Energies are from the Fermi level, and states are counted down to −12 eV. A shell may have gaps between its marks, so its centre is a mean and needn't be a level. Weight in a distant band can pull a mark far out, and the centre too.", "Densities of states are of both spins, and are converged to about 5%, except beside narrow peaks and in dips. Those at the Fermi level are averaged over about 0.1 eV, so beside a steep edge they take in its tail.", "The rest of the states lies in shells that aren't named, such as most elements' outer s, or in no orbital, as between the atoms. Most metals' empty p shells aren't projected on, so their neighbours' counts and shares take in part of that weight.", "The remaining notes are on the crystal's structure and ground state.", "Without a U, r²SCAN can turn an insulating oxide or halide with moments into a metal.", "r²SCAN can give a metal moments that are too large, or that the real one lacks, and can choose the wrong order."], "caution": "The crystal's structure or ground state is in some doubt; see the notes after the results.", "structure": {"cell": {"a": 4.432, "c": 8.77}, "sites": [["Al", "2a", 0, 0, 0], ["Cr", "2a", 0, 0, 0.3314], ["Rh", "2a", 0, 0, 0.6676], ["O", "4c", 0.19, 0.19, 0.1665], ["O", "4c", 0.1994, 0.1994, 0.8393], ["O", "4c", 0.1976, 0.1976, 0.4933]], "relaxed_in": "r²SCAN", "starting_structure": "a calculated one from the Alexandria database"}, "values": {"filled_shells": {"Al 3p": {"electrons_per_atom": 0.6, "centre_eV": -4.98, "lower_mark_eV": -6.9, "upper_mark_eV": -1.9}, "Cr 3d": {"electrons_per_atom": 3.9, "centre_eV": -3.31, "lower_mark_eV": -6.4, "upper_mark_eV": -0.5}, "Rh 4d": {"electrons_per_atom": 6.8, "centre_eV": -3.51, "lower_mark_eV": -6.8, "upper_mark_eV": -0.6}, "O 2p": {"electrons_per_atom": 4.9, "centre_eV": -3.71, "lower_mark_eV": -6.5, "upper_mark_eV": -1.1}}, "states_at_the_fermi_level_per_eV_per_atom": 0.26, "mean_states_per_eV_per_atom_in_ranges_from_the_fermi_level": {"−1.5 to 0 eV": 0.58, "−0.3 to 0 eV": 0.22, "0 to 0.3 eV": 0.3, "0 to 1.5 eV": 0.22}, "shares_at_the_fermi_level_percent": {"O 2p": 47, "Cr 3d": 29, "Rh 4d": 21, "Al 3p": 1, "the rest": 2}, "states_at_the_fermi_level_per_eV_per_atom_of_its_element": {"Al 3p": 0.016, "Cr 3d": 0.67, "Rh 4d": 0.48, "O 2p": 0.18}}, "ground_state": {"method": "r²SCAN", "program": "our DFT code", "energy_above_hull_meV_per_atom": 71, "magnetic_order": "ferrimagnetic"}, "notes_on_the_results": {"notes": ["Within 1.5 eV of the Fermi level the density of states, per eV and atom and averaged over about 0.1 eV, is highest (0.90) at −0.95 eV. It stays above half of that from −1.28 to −0.33 eV. Within 1.5 eV of the Fermi level it is lowest (0.008) at the upper end of that range.", "The remaining notes are on the crystal's structure and ground state.", "The ground state leaves out spin–orbit coupling, which is strong on Rh, and can change or remove the moments, and with them the order and any gap."]}, "run_times": {"this_property": ["Our DFT code, r²SCAN single point with density of states (18 atoms, 256 k-points, 1,800-point k-mesh for the density of states, spin-polarised): 74 s on 16 vCPUs (AMD EPYC)."]}}